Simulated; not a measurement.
{"formula": "Sr2PdAl6", "space_group": "P-3m1", "property": "Bader charges", "method": {"name": "r²SCAN, with Bader's analysis of the density", "program": "our DFT code", "known_error": "In our tests on over 100 crystals, our DFT code's and VASP's mean charges of an element differed by 0.01 e in the median, and by about 0.3 e at most, in perchlorates, where our DFT code's match a calculation with all the electrons."}, "notes": ["A Bader charge is not an oxidation state: in a salt it's usually smaller, and in an alloy it also counts how the atoms share the space.", "Our own script averages the atoms' charges, and gives any maximum of the density on a bond between two like atoms of a non-metal or metalloid to those atoms.", "Electrons between the atoms, as in an electride, count as an atom's unless the density has a maximum there."], "structure": {"cell": {"a": 5.916, "c": 6.295}, "sites": [["Sr", "2d", "1/3", "2/3", 0.1262], ["Pd", "1a", 0, 0, 0], ["Al", "6i", 0.1646, 0.8354, 0.667]], "relaxed_in": "r²SCAN", "starting_structure": "a calculated one from the Alexandria database"}, "values": {"mean_charges_e": {"Sr": 1.26, "Pd": -2.14, "Al": -0.06}, "mean_basin_volumes_Å3": {"Sr": 18.8, "Pd": 30.1, "Al": 20.5}}, "ground_state": {"method": "r²SCAN", "program": "our DFT code", "energy_above_hull_meV_per_atom": 108, "magnetic_order": "none"}, "run_times": {"this_property": ["Our DFT code, r²SCAN single point with Bader charges (9 atoms, 486 k-points): 37 s on 4 vCPUs (Intel Xeon)."]}}